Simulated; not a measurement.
{"formula": "YBi15O24", "space_group": "Pm", "property": "spin–orbit splittings at the band edges", "method": {"name": "r²SCAN with spin–orbit coupling", "program": "dft", "known_error": "In our tests on 11 semiconductors with no atom heavier than tellurium, r²SCAN's split-off energies were typically 5% under the measured ones (in Carrier and Wei, arXiv:cond-mat/0403409), while its gaps are usually too narrow, and its spin splittings have had only one test against measurement (Sakano et al., arXiv:1205.3005)."}, "notes": ["The bands, and so the gap, were made self-consistent with spin–orbit coupling, with no atom moved.", "But for a few atoms, the crystal's cell is nearly 2 copies of a smaller one. The smaller cell's bands and phonon branches are folded into this one's zone, so a gap may be direct, or a state or mode lie at Γ, only by that folding.", "Coordinates of k are in the reciprocal axes of the conventional cell.", "The remaining notes are on the crystal's structure and ground state.", "The gap in r²SCAN is typically 20 to 30% too narrow, by our tests.", "With spin–orbit coupling a gap in r²SCAN is usually too narrow, so it needn't be nearer the real one than the gap without."], "caution": "The crystal's structure or ground state is in some doubt; see the notes after the results.", "values": {"r²SCAN_gap_without_the_coupling_eV": 1.97, "r²SCAN_gap_with_the_coupling_eV": 1.85, "valence_top_at": "zone-boundary point k = (0.5, 0.5, 0)", "conduction_bottom_at": "Γ", "valence_spin_splitting_meV": 0, "valence_spin_splitting_coefficient_α_eV_Å": "under 0.05", "conduction_spin_splitting_meV": 0, "conduction_spin_splitting_coefficient_α_eV_Å": 0.11}, "structure": {"cell": {"a": 7.856, "b": 7.679, "c": 11.31, "beta": 91.13}, "sites": [["Y", "1a", -0.0014, 0, -0.0043], ["Bi", "1a", 0.0303, 0, 0.5055], ["Bi", "1a", 0.5288, 0, 0.0175], ["Bi", "1a", 0.5477, 0, 0.5073], ["Bi", "1b", 0.0481, 0.5, 0.5064], ["Bi", "1b", 0.0587, 0.5, 0.0184], ["Bi", "1b", 0.5334, 0.5, 0.5184], ["Bi", "1b", 0.5373, 0.5, 0.0153], ["Bi", "2c", 0.2705, 0.2498, 0.26], ["Bi", "2c", 0.2916, 0.252, 0.7618], ["Bi", "2c", 0.7745, 0.2451, 0.2566], ["Bi", "2c", 0.7902, 0.2476, 0.7599], ["O", "1a", 0.7703, 0, 0.0922], ["O", "1a", 0.7851, 0, 0.3375], ["O", "1a", 0.7918, 0, 0.588], ["O", "1a", 0.7922, 0, 0.8369], ["O", "1b", 0.2723, 0.5, 0.1852], ["O", "1b", 0.2927, 0.5, 0.4349], ["O", "1b", 0.2898, 0.5, 0.6863], ["O", "1b", 0.2943, 0.5, 0.9343], ["O", "2c", 0, 0.2768, 0.8866], ["O", "2c", 0.0953, 0.2031, 0.6308], ["O", "2c", 0.1033, 0.2015, 0.117], ["O", "2c", 0.4882, 0.2039, 0.1438], ["O", "2c", 0.4937, 0.1999, 0.6388], ["O", "2c", 0.602, 0.2973, 0.3948], ["O", "2c", 0.5997, 0.2996, 0.8903], ["O", "2c", 0.9969, 0.3002, 0.3742]], "relaxed_in": "r²SCAN", "starting_structure": "a calculated one from the Materials Project"}, "ground_state": {"method": "r²SCAN", "program": "dft", "energy_above_hull_meV_per_atom": 34, "magnetic_order": "none"}, "notes_on_the_results": {"notes": ["Without the coupling, neither edge is a threefold level that lies clear of the other bands, so no split-off energy is given.", "Spins at the valence edge: the band's two branches lie within 1 meV of each other. Near the zone-boundary point k = (0.5, 0.5, 0) they have no splitting that is linear in k, or one with a coefficient under 0.05 eV Å. The fit gives about 0.046, which is too small to be resolved here.", "Spins at the conduction edge: the band's two branches lie within 1 meV of each other. Near Γ they part by 2αk, with a linear coefficient α of 0.11 eV Å along [2 0 −1], under 0.05 along [0 1 0], and next to nothing at right angles to both. The spins mix Rashba's pattern with Dresselhaus's. Their component along any one axis makes up at most 87% of their squared length, with each direction of k weighted by its splitting squared. Rashba's pattern makes up 69% of the spins' squared length, with the same weights.", "The remaining notes are on the crystal's structure and ground state.", "The ground state's band edges weren't searched for again with spin–orbit coupling, so its gap with that may be too wide."]}, "run_times": {"this_property": ["r²SCAN+SOC single point with band energies (40 atoms, 18 k-points, with a search for the band edges over many further k-points): 5.2 min on 16 vCPUs (AMD EPYC)."]}}